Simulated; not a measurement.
{"formula": "Mg2WMoO6", "space_group": "P1", "property": "relaxed structure and formation energy", "method": {"name": "r²SCAN+U (U = 3 eV on W and 2.7 eV on Mo)", "program": "dft", "known_error": "On oxides and halides with a U in our tests, it missed measured formation enthalpies by 0.03 eV per atom and volumes by 1% on average. Its competing phases and elements may have used any of our builds. Put on one zero, their energies agreed within 0.13 meV per atom in nine of ten, but about one magnetic run in fifty ended in another state."}, "notes": ["A learned potential took the relaxation's first steps, and DFT finished it. No distortion of lower symmetry was looked for, except any that an order of spins or orbitals brings, so the crystal may be unstable against one.", "The values with spin–orbit coupling rest on a further run, with no atom moved and the spins started along c. All the others leave it out.", "The hull is built from a list of measured and predicted phases of these elements, in the same method. Most of those were relaxed by a learned potential and then loosely by DFT, which in a few left the potential's cell as it was.", "The energies of the metals with a U, and of O₂, F₂ and Cl₂, each have a shift that is fitted to measured formation enthalpies.", "A label such as Mg1 counts that element's sites, in the structure's order.", "The formation energy is relative to hcp Mg, W's fitted energy, Mo's fitted energy and O₂'s fitted energy.", "Its gap is called direct or indirect in the zone of the magnetic cell, which is twice as large as the crystal's primitive cell and folds its bands.", "The formation energy isn't corrected for spin–orbit coupling.", "The gap in r²SCAN+U may be too narrow, but a U on Mo or W can also open a gap in a crystal that is really a metal.", "The magnetic orders were compared without spin–orbit coupling, which is strong on W, and can change which is lowest.", "r²SCAN+U can choose the wrong magnetic order, or give one to a crystal that really has none.", "With a U, an order of the d orbitals can distort a crystal far more than it really does."], "caution": "Some of these results are doubtful; see the notes after them.", "values": {"formation_energy_eV_per_atom": -2.436, "energy_above_hull_meV_per_atom": 59, "band_gap_eV": 1.66, "gap_is_direct": false, "least_direct_gap_eV": 1.73, "density_g_per_cm3": 6.39, "volume_Å3_per_atom": 11.03, "magnetic_order": "antiferromagnetic", "kind_of_order_is_decided_in_this_method": true, "net_moment_μB_per_formula_unit": 0.0, "band_gap_with_spin_orbit_eV": 1.6, "dimensions_of_bonding": 3, "is_polar": true, "nearest_neighbours_Å": {"W–O": 1.89, "Mg–O": 1.99, "Mo–O": 2.1}, "neighbours": {"Mg1 and Mg2": "6 O at 1.99 to 2.34 Å [MgO₆ octahedron, uneven bonds, angles 73 to 108°]", "W": "6 O at 1.89 to 2.04 Å [WO₆ octahedron, angles 82 to 98°]", "Mo": "6 O at 2.10 to 2.16 Å [MoO₆ octahedron, angles 82 to 99°]", "O1, O2, O3, O5 and O6": "1 W at 1.98 to 2.04 Å, 2 Mg at 1.99 to 2.25 Å and 1 Mo at 2.10 to 2.16 Å", "O4": "1 W at 1.89 Å, 2 Mg at 2.08 and 2.34 Å and 1 Mo at 2.16 Å"}, "shortest_distances_of_other_pairs_Å": {"Mg–W": 2.88, "Mg–Mo": 2.91, "W–Mo": 3.77, "Mg–Mg": 3.78}, "lowest_mixture_of_other_formulas": [{"formula": "MgWO4", "space_group": "P2/c", "share_of_atoms": 0.5, "formation_energy_eV_per_atom": -2.603, "structure_is_from": "the Materials Project"}, {"formula": "MgMo2O4", "space_group": "Fd-3m", "share_of_atoms": 0.35, "formation_energy_eV_per_atom": -2.25, "structure_is_from": "the Materials Project"}, {"formula": "MgO", "space_group": "Fm-3m", "share_of_atoms": 0.133, "formation_energy_eV_per_atom": -3.047, "structure_is_from": "the Materials Project"}, {"formula": "W", "share_of_atoms": 0.017}], "energy_above_that_mixture_meV_per_atom": 59}, "structure": {"cell": {"a": 5.17, "b": 5.216, "c": 5.543, "alpha": 62.27, "beta": 63.04, "gamma": 60.61}, "sites": [["Mg", "1a", 0, 0, 0], ["Mg", "1a", 0.4969, 0.5103, 0.5023], ["W", "1a", 0.2894, 0.3057, 0.1165], ["Mo", "1a", 0.7893, 0.8025, 0.6197], ["O", "1a", 0.0829, 0.3977, 0.8455], ["O", "1a", 0.1894, 0.9181, 0.3247], ["O", "1a", 0.3827, 0.69, 0.8361], ["O", "1a", 0.5445, 0.2054, 0.3306], ["O", "1a", 0.6737, 0.104, 0.8343], ["O", "1a", 0.9032, 0.5827, 0.3191]], "relaxed_in": "r²SCAN+U (U = 3 eV on W and 2.7 eV on Mo)", "before_relaxation": {"source": "a calculated one from the Materials Project", "space_group": "R3", "cell": {"a": 5.279, "c": 14.349}, "sites": [["Mg", "3a", 0, 0, 0], ["Mg", "3a", 0, 0, 0.5002], ["W", "3a", 0, 0, 0.2051], ["Mo", "3a", 0, 0, 0.7069], ["O", "9b", 0.028, 0.3435, 0.2753], ["O", "9b", 0.0427, 0.6717, 0.7794]]}}, "notes_on_the_results": {"notes": ["The crystal's relaxation began in space group R3 with 10 atoms in the primitive cell, and didn't keep that symmetry.", "Through its 6 O, Mg1 shares a face with 1 Mo, edges with 3 W, and corners with 6 Mg (Mg–O–Mg 123 to 132°) and 3 Mo. Through its 6 O, Mg2 shares a face with 1 W, edges with 3 Mo, and corners with 6 Mg (Mg–O–Mg 123 to 132°) and 3 W. Through its 6 O, W shares a face with 1 Mg, edges with 3 Mg, and corners with 3 Mg and 6 Mo. Through its 6 O, Mo shares a face with 1 Mg, edges with 3 Mg, and corners with 3 Mg and 6 W.", "An estimate puts this formula's other structure higher. It rests on a stored DFT result in the DFT code's r²SCAN+U+rVV10, shifted by a fit to the scale of the DFT code's r²SCAN+U. Only the shift depends on a structure that a learned potential relaxed.", "The lowest calculated mixture of competing phases rests on the fitted energy of W, with which that metal's compounds are usually off by 0.1 eV for each of its atoms, and seldom by over 0.3. Alloys and other metal-rich compounds of W are left out in r²SCAN+U, and one of them might lower the mixture.", "Occupations of the d shells' natural orbitals, out of 1 for each spin, with U = 2.7 eV on Mo and 3 eV on W: W, majority 0.97, 0.38, 0.36, 0.30, 0.28 and minority 0.36, 0.35, 0.26, 0.25, 0.21; Mo, majority 0.98 × 2, 0.97, 0.31, 0.29 and minority 0.25, 0.24, 0.12, 0.11, 0.10.", "The electrons with a U may settle in several states, and this is the lowest that a search found in this cell. The orbitals with a U have less symmetry than the starting structure, and the atoms were free to follow."]}, "run_times": {"relaxation_and_ground_state": ["The learned potential PET-MAD, first guess at the structure, which DFT may not use (10 atoms): 15 s on 4 vCPUs (AMD EPYC).", "r²SCAN+U single point, 4 runs (10 atoms, 98 k-points, spin-polarised): 23 to 76 s each on 4 vCPUs (Intel Xeon), summing to 3.3 min.", "r²SCAN+U search for the lowest filling of the orbitals, 3 runs (spin-polarised, light settings): from 38 s (10 atoms, 3×3×3 k-mesh) to 74 s (10 atoms, 25 k-points) on 4 vCPUs (AMD EPYC), summing to 2.6 min.", "r²SCAN+U single point, 3 runs (10 atoms, spin-polarised): from 17 s (100 k-points) to 32 s (98 k-points) on 4 vCPUs, summing to 72 s.", "r²SCAN+U relaxation, 2 runs (10 atoms, spin-polarised): 96 s (196 k-points, 15 steps) and 1.9 min (100 k-points, 16 steps) on 4 vCPUs.", "r²SCAN+U relaxation, 2 runs (10 atoms, spin-polarised): 31 s (180 k-points, 6 steps) and 35 s (7×7×7 k-mesh, 2 steps) on 16 vCPUs (AMD EPYC).", "r²SCAN+U single point, 10 runs (light settings): from 17 s (10 atoms, 100 k-points) to 32 s (20 atoms, 24 k-points, spin-polarised) on 4 vCPUs (AMD EPYC), summing to 4.4 min.", "r²SCAN+U single point, 15 runs (20 atoms, spin-polarised): from 8 s (40 k-points, light settings) to 53 s (196 k-points) on 16 vCPUs (AMD EPYC), summing to 3.3 min.", "r²SCAN+U relaxation (20 atoms, 48 k-points, spin-polarised, 8 steps): 27 s on 16 vCPUs (AMD EPYC).", "r²SCAN+U single point with band energies, 3 runs (20 atoms, spin-polarised): from 13 s (32 k-points, bands at 13 k-points) to 62 s (196 k-points, bands at 133 k-points) on 16 vCPUs (AMD EPYC), summing to 2.1 min.", "r²SCAN+U+SOC single point with band energies (20 atoms, 32 k-points, bands at 13 k-points): 46 s on 16 vCPUs (AMD EPYC).", "Together these used 3.1 vCPU-hours."]}}